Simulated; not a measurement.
{"subject": "AlSb with C on 1.56% of the Al sites (2.7×10²⁰ cm⁻³)", "series": ["Dopants on 1.56% of the Al sites of AlSb (2.7×10²⁰ cm⁻³)", "C on Al in AlSb"], "host": {"name": "AlSb", "space_group": "F-43m", "conventional_vectors_ang": {"a": [6.158, 0.0, 0.0], "b": [0.0, 0.0, 6.158], "c": [0.0, -6.158, 0.0]}, "about": "Its lattice was relaxed beforehand in our DFT code, with r²SCAN+rVV10.", "conduction_edge_at": "0.88 of the way from Γ to X", "valence_edge_at": "Γ"}, "cell": {"about": "One neutral dopant in a periodic cell with the undoped lattice, so the dopants form an ordered array, all of them substitutional, with no pairs, clusters or compensating defects. It doesn't show whether so much can be dissolved, or how much of it would be active in a real sample. In particular, one neutral dopant can't form a negative DX centre by taking another's electron.", "formula": "Al63Sb64C", "nearest_dopants_apart_ang": 17.4, "vectors_ang": [[0.0, 12.316, 12.316], [12.316, 0.0, 12.316], [12.316, 12.316, 0.0]]}, "structure": {"method": "r²SCAN in VASP 6.6.1 (our patched build), on a k-mesh of 3×3×3, through Γ, with our own optimiser. PBEsol first relaxed 6 starts with no symmetry in a cell of 64 atoms: the dopant on its site, with its neighbours moved out or in, with a bond broken in either of two ways, and shaken. r²SCAN then relaxed the lowest few there, each with the symmetry that it nearly had, and the best once more with no symmetry and a bond stretched. The lowest, and up to three others that might be lower at this concentration, were then relaxed in this cell. A form with less symmetry is taken only if it's lower by about 0.03 eV. In r²SCAN, a dopant whose valence differs from the replaced atom's began with a moment, and unless one is given lost it, or was lower without it. A hybrid's own relaxation, which wasn't run, might trap a carrier that this leaves free.", "site": "Al site, beside 4 Sb", "point_group": "-43m", "keeps_the_site's_symmetry": true, "dopant's_move_ang": 0.0, "bonds_ang": ["Sb 2.354", "Sb 2.354", "Sb 2.354", "Sb 2.354"], "the_replaced_atom's_bonds_ang": ["Sb 2.667", "Sb 2.667", "Sb 2.667", "Sb 2.667"], "atoms_near_the_dopant_ang": ["C 0.000 0.000 0.000", "Sb 1.359 -1.359 -1.359", "Sb 1.359 1.359 1.359", "Sb -1.359 -1.359 1.359", "Sb -1.359 1.359 -1.359"]}, "lattice_strain": {"method": "r²SCAN in VASP 6.6.1 (our patched build): the doped cell's stress, less the undoped cell's and corrected for the plane waves' cutoff and the forces left on its atoms, over the host's stiffness. This is the strain that would free the cell, to first order, averaged over the dopant's orientations. It includes the free carriers' own effect. The bands below are at the undoped lattice, and the gap's further change is the undoped host's under this strain, in r²SCAN.", "known_error": "Against measured lattices, for 17 dopants in Si, Ge, diamond, GaAs, GaSb and two oxides, the median error in the strain over the dopants' density was 0.25 Å³, or 9%, with every sign right, which passed our check. In those oxides, Nb's in SrTiO₃ was 1% too large, and Sn's in In₂O₃ 37% too small. It has no layered host.", "mean_linear_strain_percent": -0.23, "linear_strain_over_the_dopants'_density_ang3": -8.59, "gap's_further_change_eV": -0.009}, "bands": {"method": "Each method is a self-consistent run in VASP 6.6.1 (our patched build) on the structure above, with a Gaussian smearing of 0.08 eV and no spin–orbit coupling. Our own script unfolds its orbitals by projecting them on the host's Bloch states. A doped cell's band edge is where most of the weight of the host's edge state has gone, so the dopant's own states may lie in the gap beyond it. Where the dopant splits degenerate states, an edge or valley is the mean of those that fold onto one k-point of the cell. Changes are from the same cell with no dopant, and an edge's own shift is against the mean potential at the cores of the host's atoms beyond the dopant's neighbours. A share on an atom is that of the weight within all the atoms' spheres. Carriers count as free where over half of their orbital (or 35%, if that gives a whole number of them) lies on the host's few states nearest the edge, or nearly all on its nearest dozen, and the edge itself holds some. Two filled orbitals that share one such state evenly count as one. The plane waves reach 430 eV, with the PAW files Al_GW, C_GW and Sb_GW. Levels are from the doped cell's valence edge, and their ranges are over the k-points that were run. The dopant's own are the states with over a quarter of their weight on it, within the energies that were looked at.", "known_error": "Which of a dopant's carriers are bound, and its own levels, weren't checked against measurements, and one dopant in a cell can't be a mixture of charge states. Mo on 6.25% of In₂O₃'s In sites has no free electrons here in HSE06, though measured Mo-doped films have 2 to 5×10²⁰ cm⁻³. In our tests on F in ZnO and Al in Si, a cutoff of 620 eV with finer grids moved the meta-GGAs' change of gap, Fermi level and mass by at most 1%. For Al in 54 atoms of Si, a finer k-mesh moved HSE06's by 3%, 1% and under 1%. The array's shape matters. For 147 dopants in two shapes of cell, scaled to one concentration, r²SCAN's change of gap differed by a median of 0.012 eV (28% of it), and for one in ten by over 0.04 eV, or more than its own size.", "r²SCAN, a meta-GGA": {"k_mesh": "3×3×3, through Γ", "spin": "It was started with a moment, and lost it.", "outcome": "It gives no free carriers to the host's bands. The Fermi level lies in a partly filled band of the dopant's own making.", "undoped_gap_eV": 1.469, "gap_change_eV": -0.011, "conduction_edge": {"shift_eV": -0.007, "weight_kept_percent": 89, "on_the_dopant_percent": 2.8}, "valence_edge": {"shift_eV": 0.005, "weight_kept_percent": 98, "on_the_dopant_percent": 0.3}, "next_valleys": [{"band": "conduction", "at": "L", "from_the_edge_when_undoped_eV": 0.229, "change_eV": 0.0}, {"band": "conduction", "at": "Γ", "from_the_edge_when_undoped_eV": 0.626, "change_eV": 0.009}], "conduction_band_at_the_level_that_one_electron_for_each_dopant_would_reach": {"slope_over_the_undoped_band's": 0.89, "at_each_pair_of_k_points": [0.92, 0.86], "with_only_the_seven_nearest_put_down_to_the_array": 0.88, "with_the_array's_own_slowing": 0.84, "weight_kept_percent": 74, "on_the_dopant_percent": 5.7, "mostly_in_its_shell": "p", "on_the_replaced_atom_when_undoped_percent": 0.7}, "impurity_bands_in_the_gap": [{"mean_eV": 0.65, "range_eV": [0.32, 0.74], "filled_percent": 51, "on_the_dopant_percent": 16, "on_its_neighbours_percent": 47, "can_hold_electrons": 2}], "energies_looked_at_eV": [-1.1, 2.9], "notes": ["It may also have a state with a moment, as another method does. Their energies weren't compared."]}, "TASK, a meta-GGA made for band gaps": {"k_mesh": "3×3×3, through Γ", "spin": "It was started with a moment, and the array's moments are all parallel. An edge's level is the two spins' mean.", "outcome": "It gives no free carriers.", "moment_bohr_magnetons": {"cell": 0.87, "in_the_dopant's_sphere": 0.12, "in_its_neighbours'": 0.27}, "undoped_gap_eV": 2.083, "gap_change_eV": -0.045, "conduction_edge": {"shift_eV": -0.036, "weight_kept_percent": 67, "on_the_dopant_percent": 6.4, "split_in_the_majority_spin_between": [{"shift_eV": -0.063, "weight_percent": 66}, {"shift_eV": 0.133, "weight_percent": 29}], "minority_spin_over_majority_eV": 0.054}, "valence_edge": {"shift_eV": 0.009, "weight_kept_percent": 99, "on_the_dopant_percent": 0.3, "minority_spin_over_majority_eV": 0.008}, "gap_between_the_cell's_filled_and_empty_bands_at_the_k_points_run_eV": -0.071, "next_valleys": [{"band": "conduction", "at": "L", "from_the_edge_when_undoped_eV": 0.373, "change_eV": null}, {"band": "conduction", "at": "Γ", "from_the_edge_when_undoped_eV": 0.956, "change_eV": 0.031}], "impurity_bands_in_the_gap": [{"spin": "majority", "mean_eV": 0.79, "range_eV": [0.5, 0.86], "filled_percent": 94, "on_the_dopant_percent": 17, "on_its_neighbours_percent": 51, "can_hold_electrons": 1}, {"spin": "minority", "mean_eV": 1.08, "range_eV": [0.79, 1.15], "filled_percent": 6, "on_the_dopant_percent": 17, "on_its_neighbours_percent": 50, "can_hold_electrons": 1}], "energies_looked_at_eV": [-1.2, 3.5], "notes": ["The cell's own gap is negative, as its filled and empty bands overlap."]}, "LAK, a meta-GGA made for gaps and bonding": {"k_mesh": "3×3×3, through Γ", "spin": "It was started with a moment, and the array's moments are all parallel. An edge's level is the two spins' mean.", "outcome": "It gives no free carriers.", "moment_bohr_magnetons": {"cell": 0.9, "in_the_dopant's_sphere": 0.09, "in_its_neighbours'": 0.3}, "undoped_gap_eV": 1.644, "gap_change_eV": -0.011, "conduction_edge": {"shift_eV": -0.007, "weight_kept_percent": 82, "on_the_dopant_percent": 3.2, "split_in_the_majority_spin_between": [{"shift_eV": -0.019, "weight_percent": 82}, {"shift_eV": 0.125, "weight_percent": 13}], "minority_spin_over_majority_eV": 0.025}, "valence_edge": {"shift_eV": 0.004, "weight_kept_percent": 98, "on_the_dopant_percent": 0.3, "minority_spin_over_majority_eV": 0.007}, "gap_between_the_cell's_filled_and_empty_bands_at_the_k_points_run_eV": -0.061, "next_valleys": [{"band": "conduction", "at": "L", "from_the_edge_when_undoped_eV": 0.216, "change_eV": 0.004}, {"band": "conduction", "at": "Γ", "from_the_edge_when_undoped_eV": 0.706, "change_eV": 0.002}], "conduction_band_at_the_level_that_one_electron_for_each_dopant_would_reach": {"slope_over_the_undoped_band's": 0.87, "at_each_pair_of_k_points": [0.91, 0.84], "with_only_the_seven_nearest_put_down_to_the_array": 0.85, "with_the_array's_own_slowing": 0.81, "weight_kept_percent": 69, "on_the_dopant_percent": 6.5, "mostly_in_its_shell": "p", "on_the_replaced_atom_when_undoped_percent": 0.7}, "impurity_bands_in_the_gap": [{"spin": "majority", "mean_eV": 0.61, "range_eV": [0.3, 0.69], "filled_percent": 95, "on_the_dopant_percent": 16, "on_its_neighbours_percent": 49, "can_hold_electrons": 1}, {"spin": "minority", "mean_eV": 0.94, "range_eV": [0.63, 1.03], "filled_percent": 5, "on_the_dopant_percent": 15, "on_its_neighbours_percent": 47, "can_hold_electrons": 1}], "energies_looked_at_eV": [-1.1, 3.0], "notes": ["The cell's own gap is negative, as its filled and empty bands overlap."]}, "no_result": {"HSE06": "It wasn't run in this cell."}, "agreement": "The methods agree on the number of free carriers. At the undoped lattice the gap narrows in r²SCAN, TASK and LAK."}, "run_times": ["PBEsol relaxation of a doped cell in VASP, 6 runs (64 atoms): 350 to 645 s each on 8 vCPUs (AMD EPYC, Intel Xeon).", "r²SCAN relaxation of a doped cell in VASP, 4 runs (64 to 128 atoms): 655 to 4,148 s each on 32 vCPUs (AMD EPYC, Intel Xeon).", "r²SCAN bands of the doped cell in VASP, 2 runs (128 atoms): 3,602 to 4,991 s each on 32 vCPUs (AMD EPYC).", "r²SCAN bands of the undoped cell in VASP (128 atoms): 2,630 s on 32 vCPUs (AMD EPYC).", "TASK bands of the doped cell in VASP (128 atoms): 3,260 s on 32 vCPUs (AMD EPYC).", "TASK bands of the undoped cell in VASP (128 atoms): 1,789 s on 32 vCPUs (Intel Xeon).", "LAK bands of the doped cell in VASP (128 atoms): 3,211 s on 32 vCPUs (AMD EPYC).", "LAK bands of the undoped cell in VASP (128 atoms): 1,656 s on 32 vCPUs (Intel Xeon).", "r²SCAN stress of the doped cell in VASP (128 atoms): 8,625 s on 32 vCPUs (Intel Xeon).", "r²SCAN stress of the undoped cell in VASP (128 atoms): 2,093 s on 32 vCPUs (Intel Xeon)."]}